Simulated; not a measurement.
{"formula": "SrRu2O8", "space_group": "R-3", "property": "lattice thermal conductivity", "of": {"temperature_K": 600}, "method": {"name": "the phonons' Boltzmann equation with three-phonon, four-phonon and isotope scattering but none by electrons or spins, and wave-like tunnelling between branches, on forces from r²SCAN", "program": "The DFT code, phono3py 4.13 and FourPhonon 1.3, with our own scripts for the force constants", "known_error": "In our tests near 300 K, some in PBEsol, crystals that were too anharmonic for this method or had imaginary modes came out at 0.3 to 4 times the measured value."}, "notes": ["The crystal is taken as perfectly ordered, and any mixing of its elements on one kind of site, as in a solid solution, would usually lower the conductivity, and greatly if their masses differ widely.", "An element's sites are numbered in the order in which the structure lists them.", "The supercells' electrons are smeared by 0.2 eV, which weakens any anomaly that comes from the Fermi surface.", "Wavevectors q are in the reciprocal axes of the conventional cell.", "The remaining notes are on the crystal's structure and ground state.", "Without a U, r²SCAN can turn an insulating oxide or halide with moments into a metal.", "r²SCAN can give a metal moments that are too large, or that the real one lacks, and can choose the wrong order."], "caution": "Some of these results are doubtful; see the notes after them.", "structure": {"cell": {"a": 6.955, "c": 12.511}, "sites": [["Sr", "3a", 0, 0, 0], ["Ru", "6c", 0, 0, 0.3394], ["O", "6c", 0, 0, 0.202], ["O", "18f", 0.0586, 0.2556, 0.6119]], "relaxed_in": "r²SCAN", "starting_structure": "a calculated one from the Alexandria database"}, "values": {"conductivity_W_per_m_K": null}, "ground_state": {"method": "r²SCAN", "program": "dft", "energy_above_hull_meV_per_atom": 84, "magnetic_order": "ferromagnetic"}, "notes_on_the_results": {"notes": ["The conductivity isn't settled, since the calculation gives its phonons a mean width of 31.3% of their frequencies, counting none as over 100%, which is too wide for the method, whose limit is 8%. That width may be the method's error, since the crystal has stiff bonds, with phonons up to 925 cm⁻¹, and where such bonds swing, as in a molecular ion, this method can overstate four-phonon scattering. Without four-phonon scattering, whose calculated rates are unsure once they are so high, the mean width would be 8.0%. The fitted force constants give no imaginary phonon.", "The solution itself came to 0.75 W/(m K), as a mean over directions. That and the figures below may be far off, and count as no values. In our tests, crystals that were too anharmonic mostly came out at 0.4 to 0.9 times their measured conductivities, but CuI at 4 times. The force constants were fitted to the forces in 32 randomly displaced supercells, without the long-range forces of Born charges, which need a gap.", "By direction, the solution came to 0.77 W/(m K) in the plane of a and b, and 0.72 along c.", "The forces are those of the ferromagnetic state that was calculated, at 0 K. Its spins then have less symmetry than the crystal, so the fit averages the force constants over their domains, and misses the harmonic forces by 3.5%. Heat that the spins carry is left out, and so is their scattering of phonons. That scattering would lower the lattice's part, above all where the spins are disordered. In r²SCAN the crystal has no gap, or one of under 0.1 eV. Heat that electrons carry, which is most of a good metal's, is left out, and so is their scattering of phonons. In our test, InAs, InSb and black phosphorus, whose calculated gaps are under 0.1 eV, came within 13% of their measured conductivities. Cu, TiC and θ-TaN came within 15% of the lattice's part in published calculations that have that scattering, but W was 4 times as high. Al was about 2 to 3.5 times as high as published even without it. TiN, HfN, TaC and NbC, which were checked for their high values, were 4 to 9 times as high as published lattice parts.", "The heat capacity is 2.39 MJ/(m³ K). In displacements as large as classical thermal motion's, the cubic forces are 26% of the harmonic ones. The strongest bonds set that figure, which says little of a loosely held atom. Over all the modes, most of which carry little heat, the phonons' widths are on average 31.3% of their frequencies, and would be 8.0% without four-phonon scattering. Four-phonon collisions make 45% of the scattering of those that carry the heat.", "Half of the heat is carried by phonons below 33 cm⁻¹, and nine tenths below 91, in a spectrum that reaches 925 and whose widest gap runs from 322 to 778. Half is carried by free paths of over 3.0 nm, in modes that hold 0.82% of the heat capacity. Half is carried by phonons that are faster than 2.1 km/s, and half by those that live longer than 1.3 ps. These medians follow whichever modes still carry the heat, so more scattering can raise them.", "By frequency, in steps of 50 cm⁻¹ from zero, the shares of the heat are 77, 13, 3, 0, 0 and 2%, with 4% above 300. By branch, counted from the lowest at each wavevector, the first 6 carry 35, 33, 19, 1, 1 and 1%, and the other 27 together 10%.", "These are the 8 modes with the largest shares of the heat on this mesh of 735 wavevectors, each with its number of equivalent wavevectors, its frequency, speed and lifetime, and their joint share: branch 2 at q = (1/7, 0, 0), ×6, 18 cm⁻¹, 2.3 km/s, 5.0 ps, 4.2%; branch 2 at q = (1/7, 0, 1/5), ×6, 24 cm⁻¹, 3.2 km/s, 2.6 ps, 3.5%; branch 3 at q = (1/7, 0, 0), ×6, 28 cm⁻¹, 3.4 km/s, 1.8 ps, 3.3%; branch 1 at q = (0, 1/7, 1/5), ×6, 21 cm⁻¹, 2.2 km/s, 4.6 ps, 3.0%; branch 2 at q = (0, 1/7, 1/5), ×6, 25 cm⁻¹, 2.8 km/s, 2.5 ps, 2.5%; branch 3 at q = (0, 1/7, 1/5), ×6, 28 cm⁻¹, 2.9 km/s, 2.3 ps, 2.5%; branch 3 at q = (1/7, 0, 1/5), ×6, 31 cm⁻¹, 3.1 km/s, 2.0 ps, 2.5%; branch 1 at q = (1/7, 0, 0), ×6, 11 cm⁻¹, 1.3 km/s, 8.6 ps, 2.5%. The modes nearest Γ also stand for the longer waves that the mesh misses, so their shares, and those of the lowest frequencies, depend on the mesh. The four-phonon rates are sampled at random, so the lifetime and share of a mode that is scattered mostly that way can be far off.", "It would be 61% higher without four-phonon scattering, the same with one isotope of each element, and the same by relaxation times. Tunnelling between modes gives 68% of it, or 0.51 W/(m K), which is left out of the shares of the heat above. Our own correction for the longest sound waves, which phono3py's mesh samples poorly, gives 4% of the conductivity. In grains of 100 nm, whose walls scatter every phonon, it is 0.74 W/(m K), or 99% as much. Of the heat in those grains, tunnelling aside, half is carried below 34 cm⁻¹ and nine tenths below 97, and the lowest three branches carry 86%. With the bulk crystal's tunnelling, the conductivity within such a grain is 0.76 W/(m K) along a, 0.76 along b and 0.71 along c. Tunnelling isn't calculated again for the mean values without four-phonon scattering, with one isotope of each element and in grains, but is held at 0.51 W/(m K).", "By the fitted force constants, the lowest optical mode at Γ is 71 cm⁻¹, moving the atoms mostly perpendicular to c, with 57% of its kinetic energy on O (34% on O1 and 23% on O2) and 43% on Ru; and the lowest mode of the waves that double the cell, at q = (0, 0, 3/2), is 29 cm⁻¹, moving the atoms mostly perpendicular to c, with 44% of its kinetic energy on Ru, 30% on O (27% on O2) and 27% on Sr. Under 40 cm⁻¹ the fit can be off by tens of cm⁻¹, and can hide a weak instability.", "At 600 K its phonons are strongly damped. Heat then also shifts their frequencies, which is left out, and can change the value by a third or more. The widths and the four-phonon share may be too high, and the conductivity too low, since the crystal has stiff bonds, with phonons up to 925 cm⁻¹, and where such bonds swing, as in a molecular ion, this method can overstate four-phonon scattering.", "A separate calculation of its harmonic spectrum, by frozen waves, found no imaginary mode at its own wavevectors.", "The remaining notes are on the crystal's structure and ground state.", "The crystal's relaxation began in space group C2/c with 22 atoms in the primitive cell, and didn't keep that symmetry, though it ended within 0.03 Å of some that it had lacked.", "The ground state leaves out spin–orbit coupling, which is strong on Ru, and can change or remove the moments, and with them the order and any gap."]}, "run_times": {"this_property": ["Drawing of randomly displaced supercells: 2 s on 4 vCPUs (Intel Xeon).", "r²SCAN single point, 24 runs (spin-polarised): from 2.1 min (132 atoms, 2×2×2 k-mesh) to 8.7 min (220 atoms, 2×2×2 k-mesh) on 16 vCPUs (AMD EPYC), summing to 2.2 h.", "r²SCAN single point, 12 runs (220 atoms, spin-polarised): from 5.8 min (10 k-points) to 7.4 min (12 k-points) on 32 vCPUs (AMD EPYC), summing to 80 min.", "phono3py and FourPhonon, phonon Boltzmann transport with three-phonon scattering and randomly sampled four-phonon processes, after a fit of force constants to given forces (11 atoms, 735 three-phonon q-points): 4.2 min on 16 vCPUs (AMD EPYC).", "Together these used 79 vCPU-hours."]}}